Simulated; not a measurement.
{"formula": "Pd6Pt2Cu", "space_group": "C2/m", "property": "plasma frequency and Fermi velocity", "method": {"name": "r²SCAN", "program": "The DFT code and BoltzTraP2 26.3.1", "known_error": "In our tests on 28 metals, its plasma frequencies missed the measured ones by 13% in the median and were mostly too high, most of all in the magnets Fe and FeSn, at 1.7 and 2.6 times the measured."}, "notes": ["The sums over the Fermi surface are at 300 K, without spin–orbit coupling. The plasma frequency is Drude's, unscreened. All electrons are taken to have one mean free path λ, which isn't calculated. Correlations that make electrons heavier are left out."], "caution": "Some of these results are doubtful; see the notes after them.", "structure": {"cell": {"a": 7.232, "b": 4.594, "c": 8.102, "beta": 97.93}, "sites": [["Pd", "4i", 0.0016, 0, 0.3271], ["Pd", "4i", 0.3323, 0, 0.8951], ["Pd", "4i", 0.3335, 0, 0.2208], ["Pt", "4i", 0.3319, 0, 0.5574], ["Cu", "2a", 0, 0, 0]], "relaxed_in": "r²SCAN", "starting_structure": "a calculated one from the Alexandria database"}, "values": {"plasma_frequency_eV": 5.4, "rms_fermi_velocity_1e5_m_per_s": 3.65, "resistivity_times_mean_free_path_1e-16_ohm_m2": 7.39, "lowest_plasma_frequency_eV": 4.78, "highest_plasma_frequency_eV": 5.98, "resistivity_times_mean_free_path_along_best_axis_1e-16_ohm_m2": 6.53, "resistivity_times_mean_free_path_along_worst_axis_1e-16_ohm_m2": 8.58}, "ground_state": {"method": "r²SCAN", "program": "dft", "energy_above_hull_meV_per_atom": 74, "magnetic_order": "none"}, "notes_on_the_results": {"notes": ["The plasma frequency is 5.98 eV at 4° from c, 5.36 at 4° from the normal to the bc plane and 4.78 along b, with a root mean square of 5.40. On their own k-mesh, these sums have 1.24 states per eV and atom at the Fermi level.", "The resistivity times λ is 6.53 × 10⁻¹⁶ Ω m² at 7° from the normal to the ab plane, 7.33 at 7° from a and 8.58 along b, with a harmonic mean of 7.39.", "These figures aren't quite converged: between the two densest k-meshes that were used, the lowest, the middle and the highest plasma frequency differ by 0.21, 0.19 and 0.20 eV, and their root mean square by 4%.", "A check of the slopes at some points suggests that the interpolation makes the plasma frequency about 3% too low."]}, "run_times": {"this_property": ["r²SCAN single point with band energies, 22 runs (9 atoms, 324 k-points): from 11 s (bands at 152 k-points) to 40 s (bands at 757 k-points) on 16 vCPUs, summing to 7.0 min.", "BoltzTraP2, band interpolation and Boltzmann transport, 4 runs (9 atoms, 9 bands): from 5 s (152 irreducible k-points) to 58 s (3,031 irreducible k-points) on 4 vCPUs (AMD EPYC), summing to 81 s.", "BoltzTraP2, band interpolation and Boltzmann transport (9 atoms, 9 bands, 8,998 irreducible k-points): 2.9 min on 32 vCPUs (AMD EPYC).", "Together these used 3.5 vCPU-hours."]}}